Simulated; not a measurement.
{"formula": "Hf2FeCu3Al2", "space_group": "P3m1", "property": "altermagnetism and spin splitting", "method": {"name": "r²SCAN", "program": "dft", "known_error": "Its classing of a given order agreed with a second analysis for all 137 antiferromagnets in our tests, so it is as sure as the calculated order and structure."}, "notes": ["The values leave out spin–orbit coupling.", "The remaining notes are on the crystal's structure and ground state.", "r²SCAN puts the magnetic metals Cr, Fe and Co too low in energy beside many of their compounds, so one that has been made can seem unstable, most of all where that element is among its competing phases.", "r²SCAN can give a metal moments that are too large, or that the real one lacks, and can choose the wrong order."], "caution": "The crystal's structure or ground state is in some doubt; see the notes after the results.", "structure": {"cell": {"a": 4.158, "c": 8.013}, "sites": [["Hf", "1a", 0, 0, 0], ["Hf", "1b", "1/3", "2/3", 0.4917], ["Fe", "1a", 0, 0, 0.3354], ["Cu", "1a", 0, 0, 0.6605], ["Cu", "1b", "1/3", "2/3", 0.1577], ["Cu", "1b", "1/3", "2/3", 0.8342], ["Al", "1c", "2/3", "1/3", 0.2481], ["Al", "1c", "2/3", "1/3", 0.7518]], "relaxed_in": "r²SCAN", "starting_structure": "a calculated one from the Open Quantum Materials Database"}, "values": {"is_altermagnet": false, "largest_spin_moment_within_a_sphere_μB": 1.66}, "ground_state": {"method": "r²SCAN", "program": "dft", "energy_above_hull_meV_per_atom": 90, "magnetic_order": "antiferromagnetic", "kind_of_order_is_decided_in_this_method": false}, "notes_on_the_results": {"notes": ["In the calculated order, spins are parallel out to 7.20 Å, and opposed in all of the Fe–Fe pairs at 8.01 Å and in none at 8.32 Å. The real crystal's pattern can be another.", "It isn't an altermagnet, since a translation takes one spin's atoms to the other's, which makes the two spins' bands the same at every k-point. None of the orders that were searched is one.", "The remaining notes are on the crystal's structure and ground state.", "The magnetic order is undecided, since the lowest states are too close to rank with confidence."]}}